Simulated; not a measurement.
{"formula": "InGaAs2", "space_group": "P-4m2", "property": "doping limits", "method": {"name": "r²SCAN+rVV10 supercells of the charged native defects, at one k-point, corrected for their size, and set against HSE06's band edges", "program": "VASP 6.6.1, with our DFT code for the band edges and the permittivity, and pydefect 0.10.1 for the correction", "known_error": "Where two crystals' limits differed by 0.75 eV or more, the one with the lower value had reached the higher measured carrier density in 26 of 26 p-type pairs, mostly against three oxides, and 36 of 47 n-type ones, and in wide gaps the limits can be too hopeful by 0.7 eV or more."}, "notes": ["A limit is the Fermi level at which the first of these native defects costs nothing, and says nothing of whether a dopant dissolves or is shallow."], "caution": "The crystal's structure or ground state is in some doubt; see the notes after the results.", "values": {"host_band_gap_eV": 0.7, "p_type_limit_above_valence_band_eV": -0.68, "n_type_limit_below_conduction_band_eV": -0.82, "growth_for_these_limits": "the best for each doping"}, "structure": {"cell": {"a": 4.136, "c": 5.898}, "sites": [["In", "1a", 0, 0, 0], ["Ga", "1c", 0.5, 0.5, 0.5], ["As", "2g", 0, 0.5, 0.2702]], "relaxed_in": "r²SCAN+rVV10", "starting_structure": "a calculated one from the Materials Project"}, "ground_state": {"method": "r²SCAN+rVV10", "program": "our DFT code", "energy_above_hull_meV_per_atom": 23, "magnetic_order": "none"}, "notes_on_the_results": {"notes": ["The limits are from vacancies of In, Ga and As; interstitial In, Ga and As; the antisites As on Ga, As on In, Ga on As, Ga on In, In on As and In on Ga. Net charges are in brackets, with any spin. With its electrons paired, each is taken at its usual charges, or, if it has none, at growing charges of both signs, up to one that is too great for it, and beyond 4 only as far as its ions' full charges lead. Unpaired electrons are tried where one of those states has a level for them. A listed state needn't be the defect's stable one anywhere in the gap, and at a high charge may include carriers that the host traps beside it. The supercell has 48 atoms, and its images lie 11.0 Å apart. There, at one mean-value k-point, away from Γ, VASP relaxed 56 defect structures with PBEsol, and then, with r²SCAN+rVV10, each defect's best at each charge that it held. A relaxation stops, often at its first step in the second functional, once it is predicted to gain under 4 meV more in the first or 8 meV in the second, and that gain is counted. One that runs out of steps may have up to 50 meV left. The size correction (after Kumagai and Oba) uses a static permittivity of 14.7 to 15.3 by axis. Across a direct gap of only 0.37 eV that permittivity may be too large, and so the correction too small.", "Aligned by the mean electrostatic potential, HSE06's valence-band top lies 0.15 eV below r²SCAN+rVV10's, and its conduction-band bottom 0.21 eV above r²SCAN+rVV10's, whose gap is 0.34 eV with the supercell's settings. The chemical potentials are bounded by the crystal's competing phases, calculated in our DFT code with r²SCAN+rVV10 at 0 K. Any lower form of its own formula is ignored. These energies put the crystal 23 meV per atom above its competing phases of other formulas, which is within the functional's error, so it is taken as level with them, which narrows the chemical potentials' range or fixes them.", "p-type limit: −0.68 eV, counted from the valence-band top into the gap, and so inside the band. Only with the Fermi level there would interstitial Ga (3+) and As on In (2+) cost nothing. This is with chemical potentials, counted from the elements at 0 K, of −0.31 eV for In, −0.47 eV for Ga and −0.41 eV for As, in equilibrium with solid GaAs from the Materials Project and solid InAs from the Materials Project.", "In that growth, with the Fermi level at the valence-band top, the formation energies, in the order in which the donors would pin it, are 2.05 eV for interstitial Ga (3+), 1.37 eV for As on In (2+), 1.53 eV for As on Ga (2+), 2.35 eV for interstitial In (3+), 2.48 eV for the As vacancy (3+), 2.00 eV for interstitial Ga (2+, spin 1/2), 3.13 eV for interstitial As (3+), 2.30 eV for the As vacancy (2+, spin 1/2), 2.63 eV for interstitial In (2+, spin 1/2), 3.03 eV for interstitial As (2+, spin 1/2), 1.60 eV for As on In (+, spin 1/2), 1.63 eV for As on Ga (+, spin 1/2), 1.69 eV for the As vacancy (+), 2.02 eV for interstitial Ga (+), 2.53 eV for interstitial As (+) and 2.64 eV for interstitial In (+). Where a defect costs more at a greater charge, by these energies it never takes that charge with the Fermi level in the gap. Interstitial Ga (3+) has 4 As at 2.48 Å.", "n-type limit: −0.82 eV, counted from the conduction-band bottom into the gap, and so inside the band. Only with the Fermi level there would the Ga vacancy (3−) and Ga on As (2−) cost nothing. This is with chemical potentials, counted from the elements at 0 K, of −0.08 eV for In, −0.24 eV for Ga and −0.64 eV for As, in equilibrium with solid GaAs from the Materials Project and solid InAs from the Materials Project.", "In that growth, with the Fermi level at the conduction-band bottom, the formation energies, in the order in which the acceptors would pin it, are 2.46 eV for the Ga vacancy (3−), 1.64 eV for Ga on As (2−), 2.65 eV for the In vacancy (3−), 2.99 eV for the As vacancy (3−), 4.25 eV for the As vacancy (4−, spin 1/2), 2.25 eV for In on As (2−), 2.59 eV for the As vacancy (2−, spin 1/2), 2.60 eV for the In vacancy (2−, spin 1/2), 1.34 eV for Ga on As (−, spin 1/2), 2.69 eV for the Ga vacancy (2−, spin 1/2), 1.70 eV for In on As (−, spin 1/2), 2.24 eV for the As vacancy (−), 6.84 eV for interstitial As (3−), 5.64 eV for interstitial As (2−, spin 1/2) and 3.43 eV for interstitial As (−). Where a defect costs more at a greater charge, by these energies it never takes that charge with the Fermi level in the gap. Around the Ga vacancy (3−), its 4 nearest As (at first 2.47 Å away) move about 0.25 Å inwards.", "Ga on In (2−), Ga on In (−), In on Ga (2−) and In on Ga (−) are left out, since each doesn't hold that charge here, and gives electrons to the conduction band or to distant atoms. Whether a defect holds a charge was tested only in PBEsol or r²SCAN, so a state that is left out might be held with the Fermi level between r²SCAN's band edge and HSE06's. The n-type limit lies beyond r²SCAN's own band edge, so such a state could pin the Fermi level sooner. A hole or an electron in a wide orbital that is made of a band's own states is taken to move with that band's edge from r²SCAN to HSE06. The formation energies above include that change, which is 0.15 eV for the Ga vacancy (2−, spin 1/2), 0.43 eV for interstitial As (3−) and 0.21 eV for interstitial As (2−, spin 1/2). Far inside a band, a charge state that wasn't calculated can form first. So may one that the defect doesn't hold at the band's edge. Such a limit can therefore be too hopeful, by up to about 1 eV.", "The remaining notes are on the crystal's structure and ground state.", "Another structure of this formula, one from Alexandria in space group I-42d, lies 15 meV per atom below the crystal.", "In r²SCAN+rVV10, a gap as narrow as this crystal's is often half the real one, or less."]}, "run_times": {"this_property": ["Our DFT code, r²SCAN single point, 2 runs (4 atoms): 5 s (96 k-points) and 10 s (392 k-points) on 4 vCPUs (AMD EPYC).", "Our DFT code, r²SCAN single point with band energies, 4 runs (4 atoms): from 6 s (216 k-points, bands at 3 k-points) to 14 s (216 k-points, bands at 138 k-points) on 4 vCPUs (AMD EPYC), summing to 34 s.", "Our DFT code, HSE06 single point with band energies (4 atoms, 245 k-points, bands at 1 k-point): 33 s on 16 vCPUs (AMD EPYC).", "Our DFT code, r²SCAN DFPT Γ-point phonons, permittivity and Born charges with their ground state (4 atoms, 392 k-points, further k-points of its own for the field's response): 38 s on 16 vCPUs (AMD EPYC).", "pydefect, finite-size charge corrections, 87 runs: 1 to 4 s each on 4 vCPUs, summing to 3.8 min.", "Its runs, timed or not, include those on the perfect crystal, and any on an element, but not those behind its hull of competing phases."]}}